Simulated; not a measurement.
{"formula": "ZrSe2", "space_group": "P-3m1", "property": "electric field gradients and quadrupole couplings", "method": {"name": "r²SCAN+rVV10", "program": "dft", "known_error": "In our tests on 74 crystals, 83 quadrupole couplings of various elements lay typically 10% from the measured ones, and within 25% four times in five, though small ones can be far off."}, "notes": ["The gradients are for atoms at rest. Vzz is the tensor's principal value of largest size. A coupling is the size of eQVzz/h, for the isotope's tabulated quadrupole moment Q (Stone, IAEA, INDC(NDS)-0833, 2021)."], "caution": "The crystal's structure or ground state is in some doubt; see the notes after the results.", "structure": {"cell": {"a": 3.788, "c": 6.183}, "sites": [["Zr", "1a", 0, 0, 0], ["Se", "2d", "1/3", "2/3", 0.2537]], "relaxed_in": "r²SCAN+rVV10", "starting_structure": "a calculated one from the Materials Project"}, "values": {"sites": {"Zr": {"Vzz_1e21_V_per_m2": -2.21, "asymmetry": 0.0, "Vzz_axis": "along c", "isotope": "91Zr", "quadrupole_coupling_size_MHz": 9.4, "highest_NQR_line_MHz": 2.82}, "Se": {"Vzz_1e21_V_per_m2": 0.091, "asymmetry": 0.0}}}, "ground_state": {"method": "r²SCAN+rVV10", "program": "dft", "energy_above_hull_meV_per_atom": 0, "magnetic_order": "none"}, "notes_on_the_results": {"notes": ["The remaining notes are on the crystal's structure and ground state.", "At its size, the gap in r²SCAN+rVV10 is typically 20 to 40% too narrow, by our tests, and can be under half the real one."]}, "run_times": {"this_property": ["r²SCAN+rVV10 single point with electric field gradients (3 atoms, 576 k-points): 3 s on 4 vCPUs (AMD EPYC)."]}}